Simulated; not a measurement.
{"formula": "CaEu(CN2)Br2", "space_group": "Cm", "property": "band gap", "method": {"name": "HSE06, without phonons or spin–orbit coupling", "program": "our DFT code", "known_error": "In our tests on three rock-salt chalcogenides of divalent europium, HSE06's gap was 1 to 1.5 eV narrower than the measured one, and we have no test on its other compounds."}, "notes": ["The least direct gap is taken within one spin.", "With divalent europium this gap depends on the code: VASP's is usually about 0.3 eV narrower than our DFT code's.", "HSE06 with spin–orbit coupling isn't set up here for magnets.", "Coordinates of k are in the reciprocal axes of the conventional cell.", "The remaining notes are on the crystal's structure and ground state.", "r²SCAN can make the volume of a compound of divalent Eu 5% too small.", "r²SCAN puts europium's filled 4f states too high, so the real gap may be much wider than r²SCAN's.", "r²SCAN can choose the wrong magnetic order, or give one to a crystal that really has none."], "caution": "The crystal's structure or ground state is in some doubt; see the notes after the results.", "structure": {"cell": {"a": 9.731, "b": 4.164, "c": 7.41, "beta": 97.51}, "sites": [["Ca", "2a", 0, 0, 0], ["Eu", "2a", 0.3673, 0, 0.5746], ["C", "2a", 0.686, 0, 0.7989], ["N", "2a", 0.5696, 0, 0.8469], ["N", "2a", 0.8025, 0, 0.7514], ["Br", "2a", 0.0585, 0, 0.434], ["Br", "2a", 0.3134, 0, 0.1347]], "relaxed_in": "r²SCAN", "starting_structure": "a calculated one from the Open Quantum Materials Database"}, "values": {"band_gap_eV": 3.28, "gap_type": "indirect", "valence_top_at": "zone-boundary point k = (1, 0, −0.5)", "conduction_bottom_at": "Γ", "least_direct_gap_eV": 3.35, "least_direct_gap_at": "Γ", "band_gap_with_spin_orbit_eV": null}, "ground_state": {"method": "r²SCAN", "program": "our DFT code", "energy_above_hull_meV_per_atom": 14, "band_gap_eV": 1.33, "magnetic_order": "ferromagnetic", "kind_of_order_is_decided_in_this_method": false}, "notes_on_the_results": {"notes": ["Both edges belong to the majority spin.", "The remaining notes are on the crystal's structure and ground state.", "The magnetic order is undecided, since the lowest states are too close to rank with confidence.", "The gap depends on the order: in r²SCAN and on the same k-points, another state, with opposed spins and no net moment, has a gap that is 0.08 eV wider."]}, "run_times": {"this_property": ["Our DFT code, HSE06 single point with band energies (7 atoms, 50 k-points, bands at 8 k-points, spin-polarised): 36 s on 16 vCPUs (Intel Xeon)."]}}